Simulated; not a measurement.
{"formula": "LaY4Au5", "space_group": "P4/mmm", "property": "orbital make-up of the electronic states", "method": {"name": "r²SCAN, with Löwdin's projections of the states", "program": "our DFT code", "known_error": "In our tests on 61 crystals, our DFT code and VASP agreed within 0.05 eV on a centre and 1 point on a share nine times in ten, but another choice of orbitals often changes a share by 10 to 60% of itself, and typically moves a centre by 0.1 eV, or by 0.3 for an early metal's d and 0.7 for a metal's p."}, "notes": ["Our DFT code projects the states on free atoms' orbitals, made orthogonal by Löwdin's method, and our own script averages over energy, so counts and shares are approximate.", "A shell's centre is the mean energy of the middle 80% of its filled states, over all its element's atoms, and its marks are the means around their 10% and 90% points. Its count includes its share of the bonds, so a formally empty shell has one too.", "Energies are from the Fermi level, and states are counted down to −12 eV, or −17 for La 5d and Y 4d. A shell may have gaps between its marks, so its centre is a mean and needn't be a level. Weight in a distant band can pull a mark far out, and the centre too.", "Densities of states are of both spins, and are converged to about 5%, except beside narrow peaks and in dips. Those at the Fermi level are averaged over about 0.1 eV, so beside a steep edge they take in its tail.", "The rest of the states lies in shells that aren't named, such as most elements' outer s, or in no orbital, as between the atoms. Most metals' empty p shells aren't projected on, so their neighbours' counts and shares take in part of that weight.", "The d shells of La and Y are wide enough to take in part of the neighbours' states, so their weight in the filled states and at the Fermi level can be too high.", "The f shell of La is empty in the free atom, so its count is mixed in from other states, and its weight in the filled states and at the Fermi level depends much on the projection.", "These states are calculated without spin–orbit coupling, which would split Au 5d."], "values": {"filled_shells": {"La 5d": {"electrons_per_atom": 2.3, "centre_eV": -2.19, "lower_mark_eV": -5.5, "upper_mark_eV": -0.2}, "La 4f": {"electrons_per_atom": 0.2, "centre_eV": -1.88, "lower_mark_eV": -5.2, "upper_mark_eV": -0.2}, "Y 4d": {"electrons_per_atom": 2.1, "centre_eV": -2.65, "lower_mark_eV": -5.6, "upper_mark_eV": -0.3}, "Au 5d": {"electrons_per_atom": 9.6, "centre_eV": -5.0, "lower_mark_eV": -5.6, "upper_mark_eV": -4.1}}, "states_at_the_fermi_level_per_eV_per_atom": 0.57, "mean_states_per_eV_per_atom_in_ranges_from_the_fermi_level": {"−1.5 to 0 eV": 0.57, "−0.3 to 0 eV": 0.62, "0 to 0.3 eV": 0.65, "0 to 1.5 eV": 0.92}, "shares_at_the_fermi_level_percent": {"Y 4d": 43, "La 5d": 20, "Au 5d": 7, "La 4f": 2, "the rest": 28}, "states_at_the_fermi_level_per_eV_per_atom_of_its_element": {"La 5d": 1.11, "La 4f": 0.12, "Y 4d": 0.62, "Au 5d": 0.078}}, "structure": {"cell": {"a": 3.614, "c": 18.171}, "sites": [["La", "1a", 0, 0, 0], ["Y", "2g", 0, 0, 0.2066], ["Y", "2g", 0, 0, 0.4023], ["Au", "1d", 0.5, 0.5, 0.5], ["Au", "2h", 0.5, 0.5, 0.1152], ["Au", "2h", 0.5, 0.5, 0.3039]], "relaxed_in": "r²SCAN", "starting_structure": "a calculated one from the Alexandria database"}, "ground_state": {"method": "r²SCAN", "program": "our DFT code", "energy_above_hull_meV_per_atom": 47, "magnetic_order": "none"}, "notes_on_the_results": {"notes": ["Within 1.5 eV of the Fermi level the density of states, per eV and atom and averaged over about 0.1 eV, is highest (1.46) at +0.85 eV. It stays above half of that from +0.28 to +1.03 eV. Within 1.5 eV of the Fermi level it is lowest (0.31) at the lower end of that range."]}, "run_times": {"this_property": ["Our DFT code, r²SCAN single point with density of states (10 atoms, 300 k-points, 1,296-point k-mesh for the density of states): 24 s on 16 vCPUs (AMD EPYC)."]}}